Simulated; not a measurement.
{"material": "amorphous SiO₂/largely crystalline HfO₂ with an oxide layer of 50% La and 50% Sm", "family": "dipole layers between amorphous silica and largely crystalline hafnia", "design": {"dopant": "La", "codopant": "Sm", "share": 50}, "added_cations_1e14_per_cm2": {"La": 3.63, "Sm": 3.63}, "method": "Learned potentials made this structure. NEP89 quenched the two films, and PET-MAD relaxed them, and then, with every mass set to 25 u, melted the middle of the stack at 5000 K, held it at 3200 K for 4.5 ps, cooled it to 1400 K in 9 ps and then to 100 K, and relaxed it. r²SCAN in our DFT code at 500 eV (PAW, Γ point, dipole correction) then relaxed it for up to 12 steps, towards 0.12 eV/Å. Atoms tagged 0 stayed where the potentials put them, and those tagged 2 moved as one body. The undoped stacks' and crystalline oxides' values were calculated beforehand in our DFT code, with the same PAW files. A threshold shift is the vacuum step of a blank, which is the same stack with a layer of HfO₂, less this stack's. The learned potential is poor for open 4f shells, so it melted Y in place of Sm, and only the DFT relaxation tells the two apart. There Sm is trivalent, with its 4f electrons held in the core, so their levels are left out of the gap.", "check_against_measurements": "This method missed its check: for six elements, differences between mean shifts were 0.32 V off, where 0.25 was allowed and predicting no change gives 0.44. That supports a large change's direction, and not its size. The other quantities are unchecked. No measured shift was compared for Sm.", "limits": "There is no silicon channel, gate metal or fixed charge, and the layer was put at the interface by hand. The potentials have no explicit long-range electrostatics. PET-MAD's energies favour large dipoles more than r²SCAN's do, so it probably exaggerates differences between layers. The slab's free faces can set its gap. The melt's height is fixed by an assumed volume for each oxide, which the added thickness mostly repeats.", "note": "This is one small glass. Its step scatters from glass to glass by 0.6 to 1.2 V, depending on the layer, so only the mean of many is a prediction. A state's shares are as our DFT code divides it among the atoms, and another division would give other shares.", "caution": "Some of these results are doubtful; see the notes after them.", "zero_of_the_shifts": "The blank only adds HfO₂ to HfO₂, which should shift nothing, yet its vacuum step lies 0.26 ± 0.05 V from that of the stack with no layer, for an unknown cause. So the zero of these shifts is unsure by about that much, and those from the blank were mostly more negative than the measured ones.", "threshold_shift_of_all_cells_V": {"mean": -0.546, "standard_error": 0.072, "cells": 128, "mean_from_the_stack_with_no_layer": -0.282}, "r2SCAN": {"vacuum_step_hafnia_less_silica_eV": -0.562, "slab_gap_eV": 4.238, "highest_filled_state_shares": {"O": 0.95, "Si": 0.0, "Hf": 0.05, "Sm": 0.0, "La": 0.0}, "lowest_empty_state_shares": {"O": 0.54, "Si": 0.05, "Hf": 0.17, "Sm": 0.14, "La": 0.1}, "threshold_shift_V": -0.172, "largest_force_left_eV_per_angstrom": 0.112, "dopants": {"La": {"effective_coordination_number": 6.2, "oxygen_bond_angstrom": 2.505, "share_of_its_oxygens_on_Si": 0.48, "share_of_its_oxygens_on_Hf": 0.57}, "Sm": {"effective_coordination_number": 5.16, "oxygen_bond_angstrom": 2.312, "share_of_its_oxygens_on_Si": 0.39, "share_of_its_oxygens_on_Hf": 0.61}}, "Si_O_Si_bridges": 42, "oxygens_on_one_Si": 12, "O_O_bonds": 0}, "structure_from_the_learned_potentials": {"cell_angstrom": [10.5, 10.5, 30.0], "elements": "O O Si O O O O O O O Si O O O Si Si O O Si Si O O Si Si O O Si O Si Si O Si Si Si Si Si O Si Si O Si O Si O O O O O Si O O O O O O Si O O O O O O O Si O O Si O O O O O O Hf Hf Hf O O O Hf O O O O O Hf O O O Hf Hf Hf O O O Hf O O O O O Hf O O O O O O O Hf O O O O Hf O Hf O O Hf Hf O O O Hf O O O O O Hf O Hf Hf Hf Hf O Hf O O O Hf O Hf Sm O La Sm O Sm O O O O O Sm O La O O La O O La", "tags": "10100010110100101111011010000011100011111111101011110000100000100001011122112221211122111112122221211212212122121111121221112222222111121112222111111111111111111111", "positions_angstrom": [[8.454, 8.703, 10.375], [10.096, 2.97, 6.389], [0.698, 10.195, 11.405], [10.276, 7.886, 8.512], [8.275, 9.634, 7.869], [0.673, 5.413, 7.631], [8.355, 5.242, 10.546], [6.567, 9.819, 5.724], [1.171, 6.291, 10.083], [1.914, 0.072, 12.407], [7.968, 6.648, 6.738], [3.839, 6.836, 16.047], [10.433, 0.871, 7.934], [6.603, 4.826, 8.73], [2.344, 7.411, 15.787], [10.237, 1.318, 6.379], [7.595, 5.082, 13.83], [10.433, 4.19, 14.37], [8.834, 1.441, 11.817], [2.309, 5.554, 11.028], [8.426, 7.992, 5.882], [3.56, 1.998, 11.444], [6.137, 4.707, 13.197], [3.906, 7.888, 8.288], [3.67, 6.412, 11.123], [9.047, 0.356, 5.755], [1.273, 0.52, 8.765], [5.052, 3.951, 6.909], [8.095, 9.594, 6.256], [8.754, 8.41, 8.821], [6.081, 4.58, 11.548], [4.756, 7.601, 10.975], [3.138, 2.66, 10.007], [2.573, 0.771, 6.225], [4.541, 2.48, 7.359], [5.128, 10.182, 6.389], [10.288, 9.062, 12.124], [0.026, 3.227, 13.095], [8.606, 9.077, 11.954], [8.0, 0.097, 12.133], [6.731, 5.406, 10.291], [4.901, 8.493, 12.271], [2.692, 1.487, 12.682], [2.726, 4.186, 10.228], [1.784, 5.358, 12.519], [2.347, 10.496, 7.66], [8.247, 0.35, 17.053], [4.578, 6.407, 8.139], [9.152, 3.83, 10.354], [10.242, 3.92, 11.597], [6.173, 6.905, 10.499], [8.233, 2.525, 10.771], [7.896, 7.128, 8.307], [5.435, 1.147, 7.071], [3.135, 2.264, 6.563], [9.962, 4.317, 7.351], [10.246, 0.98, 11.156], [4.354, 2.448, 8.966], [2.32, 7.533, 8.049], [6.473, 6.124, 6.381], [8.878, 5.3, 6.628], [1.109, 0.936, 5.544], [4.198, 8.507, 9.742], [0.96, 6.769, 8.525], [9.624, 3.639, 8.798], [4.681, 8.892, 7.274], [5.628, 5.337, 7.532], [1.827, 1.866, 9.474], [3.78, 10.468, 5.465], [8.156, 8.103, 13.125], [1.526, 2.575, 13.077], [1.181, 9.858, 9.904], [5.773, 5.659, 22.524], [7.028, 2.157, 24.106], [0.247, 5.622, 16.59], [5.846, 2.05, 20.374], [8.496, 5.661, 22.711], [5.773, 2.158, 22.523], [5.736, 0.408, 24.48], [0.78, 5.8, 20.444], [5.734, 7.414, 24.48], [1.458, 6.366, 14.911], [5.021, 3.889, 20.854], [9.99, 4.15, 20.769], [0.481, 3.91, 24.472], [9.612, 7.41, 22.998], [5.164, 5.898, 13.874], [9.749, 7.331, 20.845], [7.702, 2.477, 19.729], [3.326, 0.638, 18.805], [9.185, 2.086, 16.38], [7.03, 9.156, 24.106], [6.856, 0.089, 19.902], [3.248, 2.16, 22.72], [5.776, 9.154, 22.522], [9.61, 3.909, 22.998], [0.482, 0.409, 24.473], [9.771, 2.054, 18.319], [8.498, 9.158, 22.712], [4.79, 5.551, 18.608], [4.461, 0.468, 20.817], [4.36, 7.412, 23.01], [0.042, 1.023, 15.479], [8.177, 7.408, 24.529], [2.922, 3.91, 24.532], [4.506, 7.296, 20.834], [5.734, 3.912, 24.481], [1.749, 7.569, 20.331], [8.175, 3.91, 24.524], [1.772, 9.158, 24.105], [2.312, 5.149, 19.388], [0.48, 7.409, 24.473], [9.478, 6.869, 15.558], [2.3, 2.315, 18.683], [5.787, 5.708, 20.324], [7.296, 2.772, 16.055], [3.343, 3.858, 18.113], [0.524, 5.654, 22.516], [9.302, 4.179, 16.981], [1.774, 5.657, 24.104], [7.029, 5.66, 24.105], [3.556, 0.563, 16.817], [4.389, 9.166, 18.814], [7.537, 5.234, 19.281], [9.611, 0.41, 23.0], [3.245, 9.162, 22.72], [2.921, 0.41, 24.535], [3.246, 5.661, 22.718], [0.52, 2.157, 22.518], [8.177, 0.408, 24.527], [4.362, 0.41, 23.011], [9.733, 0.275, 20.827], [8.468, 7.215, 19.045], [0.425, 9.137, 20.359], [5.559, 9.121, 20.391], [4.362, 3.912, 23.008], [6.93, 7.596, 20.229], [8.654, 0.526, 19.139], [1.922, 4.43, 16.697], [0.522, 9.155, 22.518], [8.494, 2.159, 22.711], [1.774, 2.159, 24.104], [2.92, 7.41, 24.533], [9.049, 3.854, 19.089], [4.869, 8.116, 14.323], [9.276, 2.156, 13.213], [6.625, 4.955, 16.247], [2.004, 0.285, 15.427], [7.487, 7.38, 17.326], [8.135, 8.859, 15.916], [4.875, 2.19, 18.68], [1.706, 10.072, 19.23], [2.606, 8.77, 14.945], [6.234, 9.51, 15.213], [10.123, 5.884, 18.652], [3.258, 7.248, 18.766], [5.459, 3.393, 13.87], [5.459, 1.508, 15.577], [3.464, 1.284, 14.074], [9.406, 9.053, 18.855], [9.764, 6.271, 13.354], [4.533, 3.743, 16.392], [1.527, 7.398, 17.202], [3.11, 4.567, 14.526]]}, "structure_after_r2SCAN": {"cell_angstrom": [10.5, 10.5, 30.0], "elements": "O O Si O O O O O O O Si O O O Si Si O O Si Si O O Si Si O O Si O Si Si O Si Si Si Si Si O Si Si O Si O Si O O O O O Si O O O O O O Si O O O O O O O Si O O Si O O O O O O Hf Hf Hf O O O Hf O O O O O Hf O O O Hf Hf Hf O O O Hf O O O O O Hf O O O O O O O Hf O O O O Hf O Hf O O Hf Hf O O O Hf O O O O O Hf O Hf Hf Hf Hf O Hf O O O Hf O Hf Sm O La Sm O Sm O O O O O Sm O La O O La O O La", "tags": "10100010110100101111011010000011100011111111101011110000100000100001011122112221211122111112122221211212212122121111121221112222222111121112222111111111111111111111", "positions_angstrom": [[8.446, 8.71, 10.367], [10.096, 2.97, 6.389], [0.684, 10.19, 11.378], [10.276, 7.886, 8.512], [8.275, 9.634, 7.869], [0.673, 5.413, 7.631], [8.363, 5.254, 10.527], [6.567, 9.819, 5.724], [1.168, 6.307, 10.095], [1.97, 0.031, 12.302], [7.968, 6.648, 6.738], [3.836, 6.786, 15.93], [10.433, 0.871, 7.934], [6.603, 4.826, 8.73], [2.346, 7.29, 15.504], [10.237, 1.318, 6.379], [7.75, 4.939, 13.505], [10.496, 4.212, 14.265], [8.826, 1.465, 11.824], [2.362, 5.502, 10.922], [8.426, 7.992, 5.882], [3.48, 2.166, 11.414], [6.225, 4.609, 13.069], [3.906, 7.888, 8.288], [3.656, 6.446, 11.129], [9.047, 0.356, 5.755], [1.273, 0.52, 8.765], [5.052, 3.951, 6.909], [8.095, 9.594, 6.256], [8.754, 8.41, 8.821], [6.034, 4.545, 11.427], [4.762, 7.618, 10.95], [3.107, 2.722, 9.931], [2.573, 0.771, 6.225], [4.541, 2.48, 7.359], [5.128, 10.182, 6.389], [10.265, 9.076, 12.111], [0.076, 3.231, 13.02], [8.581, 9.114, 11.938], [7.985, 0.127, 12.114], [6.732, 5.42, 10.261], [4.951, 8.546, 12.202], [2.721, 1.462, 12.618], [2.781, 4.282, 9.918], [1.913, 4.979, 12.344], [2.347, 10.496, 7.66], [7.98, 0.406, 16.895], [4.578, 6.407, 8.139], [9.126, 3.82, 10.334], [10.262, 3.875, 11.525], [6.18, 6.919, 10.475], [8.212, 2.526, 10.763], [7.896, 7.128, 8.307], [5.435, 1.147, 7.071], [3.135, 2.264, 6.563], [9.962, 4.317, 7.351], [10.245, 0.993, 11.175], [4.354, 2.448, 8.966], [2.32, 7.533, 8.049], [6.473, 6.124, 6.381], [8.878, 5.3, 6.628], [1.109, 0.936, 5.544], [4.192, 8.523, 9.724], [0.96, 6.769, 8.525], [9.624, 3.639, 8.798], [4.681, 8.892, 7.274], [5.628, 5.337, 7.532], [1.806, 1.879, 9.457], [3.78, 10.468, 5.465], [8.124, 8.145, 13.107], [1.455, 2.378, 13.161], [1.137, 9.848, 9.874], [5.844, 5.509, 22.13], [7.099, 2.007, 23.711], [0.306, 5.413, 16.185], [5.915, 1.895, 19.985], [8.568, 5.512, 22.316], [5.845, 2.008, 22.129], [5.807, 0.259, 24.086], [0.82, 5.658, 20.068], [5.806, 7.264, 24.085], [1.604, 6.2, 14.586], [5.062, 3.741, 20.404], [10.042, 4.001, 20.396], [0.552, 3.76, 24.077], [9.684, 7.26, 22.604], [5.367, 5.832, 13.841], [9.773, 7.194, 20.424], [7.77, 2.366, 19.364], [3.34, 0.471, 18.558], [9.065, 1.911, 16.032], [7.102, 9.006, 23.711], [6.986, -0.008, 19.746], [3.32, 2.01, 22.325], [5.848, 9.005, 22.128], [9.682, 3.76, 22.603], [0.553, 0.259, 24.078], [9.85, 1.902, 17.919], [8.569, 9.009, 22.317], [4.891, 5.44, 18.239], [4.516, 0.318, 20.451], [4.432, 7.262, 22.615], [-0.424, 0.333, 15.236], [8.249, 7.258, 24.134], [2.994, 3.76, 24.137], [4.607, 7.18, 20.451], [5.806, 3.762, 24.086], [1.781, 7.411, 20.068], [8.247, 3.76, 24.13], [1.844, 9.009, 23.711], [2.404, 5.066, 19.08], [0.552, 7.26, 24.078], [9.61, 6.789, 15.238], [2.451, 2.214, 18.701], [5.873, 5.584, 19.938], [7.29, 2.719, 15.774], [3.397, 3.732, 17.909], [0.595, 5.504, 22.121], [9.331, 4.013, 16.624], [1.846, 5.508, 23.71], [7.101, 5.51, 23.711], [3.357, 0.465, 16.575], [4.59, 9.112, 18.409], [7.583, 5.087, 18.814], [9.683, 0.261, 22.605], [3.317, 9.012, 22.325], [2.993, 0.26, 24.14], [3.318, 5.511, 22.324], [0.592, 2.008, 22.123], [8.249, 0.258, 24.132], [4.433, 0.261, 22.616], [9.864, 0.129, 20.451], [8.544, 7.069, 18.588], [0.444, 8.957, 19.968], [5.691, 8.986, 20.017], [4.434, 3.762, 22.614], [7.018, 7.45, 19.785], [8.701, 0.443, 18.833], [1.983, 4.218, 16.473], [0.594, 9.005, 22.123], [8.565, 2.009, 22.317], [1.846, 2.009, 23.709], [2.992, 7.26, 24.138], [9.129, 3.709, 18.7], [5.015, 8.1, 14.292], [9.282, 2.196, 13.216], [6.624, 4.923, 16.162], [1.815, 0.129, 15.124], [7.538, 7.238, 16.901], [8.388, 8.954, 15.601], [5.022, 1.902, 18.233], [1.801, 9.75, 18.8], [2.624, 8.652, 14.673], [6.351, 9.631, 15.05], [10.18, 5.703, 18.271], [3.295, 7.222, 18.389], [5.492, 3.32, 13.689], [5.462, 1.35, 15.62], [3.532, 1.24, 13.961], [9.422, 8.952, 18.406], [9.701, 6.231, 13.094], [4.593, 3.661, 16.216], [1.449, 7.277, 16.86], [3.299, 4.413, 14.349]]}, "notes_on_the_results": {"known_limit": "Where our DFT code holds a lanthanide's 4f shell in the core, it uses pslibrary's PAW files with an added f projector. That projector was set by agreement with VASP, so a repeat in VASP isn't wholly independent. "}, "run_times": ["melt and quench of 2 cells with the learned potential PET-MAD, 64 runs (164 atoms): 2,513 to 6,662 s each on 4 vCPUs (AMD EPYC, Intel Xeon).", "r²SCAN relaxation in our DFT code, 128 runs (164 atoms): 166 to 1,082 s each on 16 vCPUs (AMD EPYC, Intel Xeon).", "HSE06 single point in our DFT code, 4 runs (164 atoms): 564 to 1,004 s each on 16 vCPUs (AMD EPYC, Intel Xeon)."]}